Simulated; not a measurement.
{"step": "CHCHO* → HCO* + CH*", "face": "Mo(111)", "about": "Part of a network of reactions for the thermal atomic layer deposition of Mo on itself. The slab was cut from the crystal at rev-vdW-DF2's lattice (a = 3.149 Å), and is 9.7 Å thick, with its lowest 50% of atoms held. In rev-vdW-DF2 its surface energy is 8% above that of the lowest face that was tried, (110). In rev-vdW-DF2's tests of this slab with Cl, CO and an adatom, a finer k-mesh than the energies' moved an energy of adsorption by up to 0.03 eV (1.5%), a wider cell (where the site was the same) by 0.010 eV (0.6%), and more held layers by 0.06 eV (3.7%), where the percentages are of those energies' mean size.", "method": "Plane-wave PAW DFT in our DFT code. rev-vdW-DF2 made the structures and vibrations, from starts that learned potentials proposed, and r²SCAN+rVV10, optB88-vdW and RPBE are single points on those structures. optB88-vdW is close kin to rev-vdW-DF2, so their agreement shows little, and RPBE has no dispersion, so it binds large fragments too weakly. A star marks what is adsorbed. Each fragment is alone in its cell on a clean face, where a film that grows is crowded and rough. Energies are electronic, with no zero-point energy unless they say so. The slab is Mo84, with its lowest 42 atoms held, in a cell of 1.20 nm² by 25 Å, with a dipole correction. Its k-mesh is 2×2 shifted for structures and 3×3 shifted for energies, which are extrapolated from a Gaussian smearing of 0.2 eV. Each energy had a search for lower electronic states. rev-vdW-DF2's also tested for a magnet, and the other methods have spin only where it found one. Wavenumbers are with the slab held still, so by the reduced mass the stretch of a bond to one of its atoms is too low, by up to about half where that atom is much the lighter. Reactants and products are each at their lowest found, and apart, from runs that aren't among those timed here. Atoms count as bonded within 1.22 times the sum of their covalent radii plus 0.1 Å, and hollows of different stacking aren't told apart.", "search": "The learned potential PET-MAD began 18 scans and 40 guesses with the bonds half made, and refined the lowest, which it also tried at 24 other places. Another learned potential climbed from 32 copies of the lowest tops. DFT tried 2 of the lowest paths, and a lower one may exist. Moves between sites and conformers are taken to be faster than the step. One calculator jumped between all these structures, which is the likely cause of any warning on its trajectory's energy.", "known_errors": ["Against 15 barriers of small molecules on Ru, Rh, Ir and NiAl, derived from measurements (three are those of functionals that match molecular beams, one of them RPBE), the mean absolute error was 0.41 eV (46% of the mean size) in rev-vdW-DF2, 0.50 (55%) in r²SCAN+rVV10, 0.35 (39%) in optB88-vdW and 0.16 (18%) in RPBE. On average rev-vdW-DF2 put the 7 from the gas 0.56 eV (77%) too low, the 5 splittings on the surface 0.29 eV (31%) too low and the 3 recombinations 0.28 eV (22%) too high. In rev-vdW-DF2, 29 differences between them of over 0.2 eV (0.87 on average) were 58% off, and 86% had the right sign. So rev-vdW-DF2 missed our pass mark (0.2 eV and 25%, with differences under 50% off and 85% right in sign). RPBE met it. Trends between faces are barely tested. No measured case had a halogen, a precursor or a large ligand, or was on Mo or a silicide.", "A random 162 steps were searched again on PET-MAD alone, about three times as hard and from another seed. In rev-vdW-DF2 its top was over 0.1 eV lower (about 14% of a typical barrier) in 24, and that much higher in 11. Only 10 of the lower ones were converged saddles that lead to the products, and those were at most 0.5 eV lower.", "As a test of the program alone, VASP made r²SCAN+rVV10 single points on the same structures for 1099 steps of smaller fragments without spin. Its barriers differed from our DFT code's by a mean 0.004 eV (0.6% of their mean size), and by at most 0.03."], "outcome": "The top is a saddle that was converged on DFT's forces, with a negative curvature along its mode. DFT relaxations from its two sides gave the structures before and after it. Those could stop at 0.05 eV/Å, so either may be a shelf and no true minimum.", "top_above_the_reactants_eV": {"rev-vdW-DF2": 0.71, "r²SCAN+rVV10": 0.7, "optB88-vdW": 0.85, "RPBE": 1.0, "range": "0.30 eV, 37% of their mean size (0.15 eV without RPBE)"}, "reaction_energy_eV": {"rev-vdW-DF2": 0.36, "r²SCAN+rVV10": 0.34, "optB88-vdW": 0.5, "RPBE": 0.55, "range": "0.21 eV, 48% of their mean size (0.16 eV without RPBE)", "signs": "agree"}, "rates": {"about": "By transition-state theory, at kT/h over the highest in free energy of the top and the two sides, with no tunnelling, diffusion or count of equivalent paths. Where two fragments meet, a constant is per site, and is to be multiplied by both coverages. The adsorbate's atoms vibrate harmonically on a rigid slab, with imaginary modes and those under 50 cm⁻¹ raised to that, which understates the entropy of what is loosely bound.", "°C": [200, 300, 400], "forward": {"rev-vdW-DF2_zero_point_change_to_the_top_eV": -0.12, "rev-vdW-DF2_prefactor_over_the_top_at_300_°C_per_s": "2.1e+12", "log10_rate_constant_per_s": {"rev-vdW-DF2": [6.0, 7.1, 8.0], "r²SCAN+rVV10": [6.1, 7.2, 8.0], "optB88-vdW": [4.5, 5.9, 6.9], "RPBE": [2.9, 4.6, 5.8], "range": [3.2, 2.6, 2.2], "range_without_RPBE": [1.6, 1.3, 1.1]}}, "backward": {"rev-vdW-DF2_zero_point_change_to_the_top_eV": 0.04, "rev-vdW-DF2_prefactor_over_the_top_at_300_°C_per_s": "2.4e+12", "log10_rate_constant_per_s": {"rev-vdW-DF2": [8.3, 9.0, 9.5], "r²SCAN+rVV10": [8.1, 8.8, 9.4], "optB88-vdW": [8.3, 9.0, 9.5], "RPBE": [7.2, 8.1, 8.8], "range": [1.1, 0.9, 0.7], "range_without_RPBE": [0.2, 0.2, 0.1]}}}, "in_rev-vdW-DF2": {"apart": {"CHCHO*": "C to 3 Mo; O to 1 Mo", "CH*": "C to 4 Mo", "HCO*": "C to 3 Mo; H to 1 Mo; O to 1 Mo"}, "along_the_path": {"before": {"eV_against_the_top_on_the_structures_mesh": -0.51, "parting_C1–C3_Å": 1.47, "bonded": "C to 4 Mo; H to 1 Mo; C to 1 Mo; O to 2 Mo"}, "top": {"eV_against_the_top_on_the_structures_mesh": 0.0, "parting_C1–C3_Å": 2.07, "bonded": "C to 4 Mo; C to 2 Mo; O to 2 Mo"}, "after": {"eV_against_the_top_on_the_structures_mesh": -0.4, "parting_C1–C3_Å": 2.85, "bonded": "C to 4 Mo; C to 2 Mo; O to 2 Mo"}}, "at_the_top": {"bonds_to_the_slab_Å": {"C1–Mo(s)": [2.14, 2.17, 2.23, 2.29], "C3–Mo(s)": [2.07, 2.59], "O5–Mo(s)": [2.15, 2.23]}, "own_bonds_Å": {"C1–H2": 1.13, "C3–H4": 1.11, "C3–O5": 1.34}, "bader_charge_e": -1.74, "bader_charges_e": {"C1": -0.92, "H2": -0.01, "C3": 0.31, "H4": 0.04, "O5": -1.16}, "work_function_eV": {"clean": 4.27, "with_it": 4.15}, "d_band_centre_of_the_bonded_atoms_when_clean_eV": -0.16, "largest_move_of_a_slab_atom_Å": 0.15, "wavenumbers_cm-1": "220i 183 280 336 346 408 472 523 577 789 909 1079 1217 2625 2831", "structure_Å": "C1 0.00 0.00 0.54; H2 0.26 -0.65 1.43; C3 -1.82 0.14 1.51; H4 -1.57 0.33 2.58; O5 -2.46 -1.02 1.34; Mo(s) -0.61 -0.74 -1.48; Mo(s) 1.17 1.32 -0.69; Mo(s) -1.42 1.59 0.10; Mo(s) 1.86 -1.23 0.03; Mo(s) -3.21 -0.29 -0.63; Mo(s) -2.24 -2.72 0.04"}}, "run_times": ["a search for a fragment's poses with the learned potential PET-MAD (89 atoms): 361 s on 16 vCPUs (AMD EPYC).", "a search for a step's saddles with the learned potential PET-MAD (89 atoms): 651 s on 16 vCPUs (Intel Xeon).", "rev-vdW-DF2 search for a saddle and its ends in our DFT code, with the learned potential PET-MAD choosing the steps (89 atoms): 724 s on 16 vCPUs (AMD EPYC).", "rev-vdW-DF2 relaxation of a slab in our DFT code (84 atoms): 71 s on 16 vCPUs (Intel Xeon).", "rev-vdW-DF2 single point on a slab in our DFT code, with a search for lower electronic states, 3 runs (84 to 89 atoms): 55 to 929 s each on 16 vCPUs (AMD EPYC, Intel Xeon).", "r²SCAN+rVV10 single point on a slab in our DFT code, with a search for lower electronic states, 2 runs (84 to 89 atoms): 183 to 261 s each on 16 vCPUs (AMD EPYC).", "optB88-vdW single point on a slab in our DFT code, with a search for lower electronic states, 2 runs (84 to 89 atoms): 81 to 89 s each on 16 vCPUs (AMD EPYC, Intel Xeon).", "RPBE single point on a slab in our DFT code, with a search for lower electronic states, 2 runs (84 to 89 atoms): 87 to 168 s each on 16 vCPUs (Intel Xeon).", "searches for saddles and their ends with a learned potential, and not DFT (89 atoms): 25 s on one shared H100.", "rev-vdW-DF2 force constants of an adsorbate by finite differences in our DFT code (89 atoms): 659 s on 16 vCPUs (AMD EPYC)."]}